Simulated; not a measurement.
{"formula": "Ag7SnTe6", "space_group": "R3", "property": "plasma frequency and Fermi velocity", "method": {"name": "r²SCAN+rVV10", "program": "The DFT code and BoltzTraP2 26.3.1", "known_error": "In our tests on 28 metals, its plasma frequencies missed the measured ones by 13% in the median and were mostly too high, most of all in the magnets Fe and FeSn, at 1.7 and 2.6 times the measured."}, "notes": ["BoltzTraP2 interpolated the bands from 887 irreducible k-points. The sums over the Fermi surface are at 300 K, without spin–orbit coupling. The plasma frequency is Drude's, unscreened. All electrons are taken to have one mean free path λ, which isn't calculated. Correlations that make electrons heavier are left out."], "values": {"plasma_frequency_eV": 2.46, "rms_fermi_velocity_1e5_m_per_s": 3.7, "resistivity_times_mean_free_path_1e-16_ohm_m2": 32.5, "lowest_plasma_frequency_eV": 1.8, "highest_plasma_frequency_eV": 2.73, "resistivity_times_mean_free_path_along_best_axis_1e-16_ohm_m2": 27.2, "resistivity_times_mean_free_path_along_worst_axis_1e-16_ohm_m2": 52.7}, "structure": {"cell": {"a": 7.492, "c": 22.649}, "sites": [["Ag", "3a", 0, 0, 0], ["Ag", "9b", 0.0056, 0.322, 0.5322], ["Ag", "9b", 0.0084, 0.6805, 0.8018], ["Sn", "3a", 0, 0, 0.6665], ["Te", "9b", 0.0068, 0.6688, 0.9272], ["Te", "9b", 0.0045, 0.3311, 0.0735]], "relaxed_in": "r²SCAN+rVV10", "starting_structure": "a calculated one from the Alexandria database"}, "ground_state": {"method": "r²SCAN+rVV10", "program": "dft", "energy_above_hull_meV_per_atom": 62, "magnetic_order": "none"}, "notes_on_the_results": {"notes": ["The plasma frequency is 2.73 eV in the ab plane and 1.80 along c, with a root mean square of 2.46. On their own k-mesh, these sums have 0.44 states per eV and atom at the Fermi level.", "The resistivity times λ is 27.2 × 10⁻¹⁶ Ω m² in the ab plane and 52.7 along c, with a harmonic mean of 32.5."]}, "run_times": {"this_property": ["r²SCAN+rVV10 single point with band energies, 8 runs (14 atoms, 162 k-points): from 15 s (bands at 36 k-points) to 4.1 min (bands at 270 k-points) on 16 vCPUs, summing to 14 min.", "BoltzTraP2, band interpolation and Boltzmann transport, 4 runs (14 atoms, 6 bands): from 2 s (36 irreducible k-points) to 5 s (887 irreducible k-points) on 4 vCPUs (Intel Xeon), summing to 11 s.", "Together these used 3.9 vCPU-hours."]}}